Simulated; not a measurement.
{"formula": "Cs3CdH5", "space_group": "I4/mcm", "property": "Seebeck coefficient against doping and temperature", "of": {"carriers": "holes"}, "method": {"name": "Boltzmann equation at a constant relaxation time, on HSE06's bands with spin–orbit coupling, as our own script fitted them to its levels and r²SCAN's", "program": "The DFT code and BoltzTraP2 26.3.1", "known_error": "In our only tests with gaps over 1 eV in r²SCAN, on three oxides and TiCoSb, whose gaps reach 2.2 eV, it fell short of all 14 measured coefficients, typically by a third."}, "notes": ["BoltzTraP2 interpolated the bands from 106 k-points that symmetry leaves distinct, and misses further points near the edges by about 2 meV.", "Each mass is that of one parabolic band with as many holes and the same conductivity or Seebeck coefficient.", "The values without an axis are for grains of all orientations side by side.", "While one sign of carrier conducts, the coefficient depends on how the relaxation time changes with energy, and not on its length. The second set of values has scattering in proportion to the density of states, which in doped crystals missed measurements by more, nearly always falling short, and sometimes had the wrong sign.", "The highest power factor is sought among the dopings of 10¹⁷ to 10²¹ per cm³ that give the coefficient the carriers' own sign, and leave the Fermi level within 0.5 eV of the gap.", "Doping only moves the Fermi level in the static crystal's bands, which is crude at 10²¹ per cm³. Phonon drag and polarons are left out, and whether the crystal can be so doped or so heated isn't calculated.", "The remaining notes are on the crystal's structure and ground state.", "The gap in r²SCAN is typically 20 to 30% too narrow, by our tests."], "structure": {"cell": {"a": 8.376, "c": 12.7}, "sites": [["Cs", "4a", 0, 0, 0.25], ["Cs", "8h", 0.1797, 0.6797, 0], ["Cd", "4b", 0, 0.5, 0.25], ["H", "4c", 0, 0, 0], ["H", "16l", 0.1243, 0.6243, 0.3365]], "relaxed_in": "r²SCAN", "starting_structure": "a calculated one from the Materials Project"}, "values": {"net_doping_per_cm3": [1e+18, 1e+19, 1e+20, 1e+21], "seebeck_coefficient_microvolt_per_K": {"300 K": [467, 273, 108, 32], "600 K": [563, 366, 182, 58], "900 K": [620, 422, 232, 74]}, "seebeck_coefficient_with_scattering_by_density_of_states_microvolt_per_K": {"300 K": [412, 221, 68, -1], "600 K": [503, 306, 126, 5], "900 K": [555, 358, 168, 16]}, "seebeck_coefficient_by_axis_microvolt_per_K": {"a": {"300 K": [467, 273, 108, 29], "600 K": [562, 365, 180, 53], "900 K": [618, 420, 229, 69]}, "c": {"300 K": [468, 273, 108, 37], "600 K": [564, 368, 184, 65], "900 K": [624, 427, 236, 82]}}, "conductivity_over_relaxation_time_1e18_per_ohm_m_s": {"300 K": [0.032, 0.32, 3.0, 21], "600 K": [0.029, 0.29, 2.8, 20], "900 K": [0.026, 0.26, 2.5, 18]}, "conductivity_over_relaxation_time_by_axis_1e18_per_ohm_m_s": {"a": {"300 K": [0.031, 0.31, 2.9, 20], "600 K": [0.028, 0.28, 2.7, 19], "900 K": [0.025, 0.25, 2.4, 17]}, "c": {"300 K": [0.035, 0.35, 3.3, 25], "600 K": [0.032, 0.32, 3.0, 24], "900 K": [0.029, 0.29, 2.8, 21]}}, "fermi_level_below_the_valence_band_top_eV": {"300 K": [-0.08, -0.01, 0.08, 0.34], "600 K": [-0.21, -0.09, 0.05, 0.33], "900 K": [-0.37, -0.19, 0.01, 0.3]}, "conductivity_mass_in_electron_masses": {"300 K": [0.87, 0.88, 0.94, 1.3], "600 K": [0.96, 0.96, 1.0, 1.4], "900 K": [1.1, 1.1, 1.1, 1.6]}, "seebeck_mass_in_electron_masses": {"300 K": [0.82, 0.82, 0.85, 1.1], "600 K": [0.86, 0.86, 0.88, 0.97], "900 K": [0.89, 0.89, 0.9, 0.86]}, "highest_power_factor_over_relaxation_time_1e10_W_per_m_K2_s": {"300 K": 3.6, "600 K": 9.7, "900 K": 16}, "doping_at_that_power_factor_per_cm3": {"300 K": 6e+19, "600 K": 2e+20, "900 K": 3e+20}, "seebeck_coefficient_at_that_power_factor_microvolt_per_K": {"300 K": 135, "600 K": 136, "900 K": 155}, "gap_of_these_bands_eV": 3.62}, "ground_state": {"method": "r²SCAN", "program": "dft", "energy_above_hull_meV_per_atom": 0, "magnetic_order": "none"}, "notes_on_the_results": {"notes": ["The bands are r²SCAN's, corrected by a fit to HSE06's own levels at 42 k-points. Near the edges the fit misses a point that is left out of it by about 6 meV, on average.", "The bands have a gap of 3.62 eV, against a gap of 3.06 eV in r²SCAN with spin–orbit coupling.", "Within 0.3 eV of their top, the valence bands have maxima at Γ (one valley). Near the conduction band's bottom the fit misses one of HSE06's own levels by 31 meV."]}, "run_times": {"this_property": ["r²SCAN+SOC single point with band energies, 5 runs (18 atoms, 3×3×3 k-mesh): from 9 s (bands at 4 k-points) to 32 s (bands at 54 k-points) on 16 vCPUs (AMD EPYC), summing to 93 s.", "Gaussian-process model of a hybrid's correction to the bands, 3 runs: 1 to 2 s each on 4 vCPUs (AMD EPYC), summing to 4 s.", "HSE06+SOC single point with band energies, 2 runs (18 atoms, 2×2×2 k-mesh, light settings): 2.4 min (bands at 17 k-points) and 2.8 min (bands at 21 k-points) on 16 vCPUs (AMD EPYC).", "BoltzTraP2, band interpolation and Boltzmann transport (18 atoms, 9 bands, 106 irreducible k-points): 5 s on 4 vCPUs (AMD EPYC).", "BoltzTraP2, band interpolation and search for valleys (18 atoms, 9 bands, 106 irreducible k-points): 3 s on 4 vCPUs (AMD EPYC).", "Together these used 1.8 vCPU-hours."]}}